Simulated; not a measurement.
{"material": "amorphous SiO₂/largely crystalline HfO₂ with an oxide layer of 50% La and 50% Ra", "family": "dipole layers between amorphous silica and largely crystalline hafnia", "design": {"dopant": "La", "codopant": "Ra", "share": 50}, "added_cations_1e14_per_cm2": {"La": 3.63, "Ra": 3.63}, "method": "Learned potentials made this structure. NEP89 quenched the two films, and PET-MAD relaxed them, and then, with every mass set to 25 u, melted the middle of the stack at 5000 K, held it at 3200 K for 4.5 ps, cooled it to 1400 K in 9 ps and then to 100 K, and relaxed it. r²SCAN at 500 eV (PAW, Γ point, dipole correction) then relaxed it for up to 12 steps, towards 0.12 eV/Å. Atoms tagged 0 stayed where the potentials put them, and those tagged 2 moved as one body. The undoped stacks' and crystalline oxides' values were calculated beforehand in the DFT code, with the same PAW files. A threshold shift is the vacuum step of a blank, which is the same stack with a layer of HfO₂, less this stack's.", "check_against_measurements": "This method missed its check: for six elements, differences between mean shifts were 0.32 V off, where 0.25 was allowed and predicting no change gives 0.44. That supports a large change's direction, and not its size. The other quantities are unchecked. No measured shift was compared for Ra.", "limits": "There is no silicon channel, gate metal or fixed charge, and the layer was put at the interface by hand. The potentials have no explicit long-range electrostatics. PET-MAD's energies favour large dipoles more than r²SCAN's do, so it probably exaggerates differences between layers. The slab's free faces can set its gap. The melt's height is fixed by an assumed volume for each oxide, which the added thickness mostly repeats.", "note": "This is one small glass. Its step scatters from glass to glass by 0.6 to 1.2 V, depending on the layer, so only the mean of many is a prediction. A state's shares are as the DFT code divides it among the atoms, and another division would give other shares.", "zero_of_the_shifts": "The blank only adds HfO₂ to HfO₂, which should shift nothing, yet its vacuum step lies 0.26 ± 0.05 V from that of the stack with no layer, for an unknown cause. So the zero of these shifts is unsure by about that much, and those from the blank were mostly more negative than the measured ones.", "threshold_shift_of_all_cells_V": {"mean": -1.103, "standard_error": 0.084, "cells": 127, "mean_from_the_stack_with_no_layer": -0.842}, "r2SCAN": {"vacuum_step_hafnia_less_silica_eV": 0.672, "slab_gap_eV": 3.301, "highest_filled_state_shares": {"O": 0.96, "Si": 0.0, "Hf": 0.04, "Ra": 0.0, "La": 0.0}, "lowest_empty_state_shares": {"O": 0.28, "Si": 0.07, "Hf": 0.0, "Ra": 0.0, "La": 0.64}, "threshold_shift_V": -2.041, "largest_force_left_eV_per_angstrom": 0.115, "dopants": {"La": {"effective_coordination_number": 5.24, "oxygen_bond_angstrom": 2.427, "share_of_its_oxygens_on_Si": 0.8, "share_of_its_oxygens_on_Hf": 0.4}, "Ra": {"effective_coordination_number": 6.05, "oxygen_bond_angstrom": 2.807, "share_of_its_oxygens_on_Si": 0.29, "share_of_its_oxygens_on_Hf": 0.76}}, "Si_O_Si_bridges": 39, "oxygens_on_one_Si": 17, "O_O_bonds": 0}, "structure_from_the_learned_potentials": {"cell_angstrom": [10.5, 10.5, 30.0], "elements": "O O Si O O O O Si Si O O Si O O O Si O O Si Si Si O O Si O O O Si O O Si Si O O O O O Si Si O O O Si Si O O Si O O Si O O O O O O O O O Si O Si Si O O O O Si Si O O Si Hf O O O Hf Hf O O O Hf O Hf O Hf Hf O O Hf Hf O O O O Hf O O O O Hf Hf O Hf Hf O O O O O O O O O Hf Hf Hf Hf O O O O O Hf O O Hf O O O O Hf O O O Hf Hf O O O Hf O O O Ra Ra La O La O O Ra La O Ra O O O O O La O", "tags": "100010111010110001101101111100110011101101010001000101011110010100001000112212121111212222222122211212122112112211121222122111111112122211221221111111111111111111", "positions_angstrom": [[9.865, 2.84, 16.836], [0.514, 7.755, 8.116], [7.578, 5.099, 6.155], [5.448, 2.96, 7.509], [10.269, 1.282, 11.435], [6.96, 9.418, 5.937], [8.465, 7.914, 14.526], [9.166, 1.612, 16.033], [2.509, 0.626, 9.475], [1.35, 4.02, 5.57], [2.873, 2.092, 21.054], [0.034, 3.964, 6.555], [9.565, 3.282, 9.736], [1.174, 9.496, 13.138], [3.249, 5.728, 5.8], [6.077, 6.374, 8.408], [7.47, 6.648, 5.581], [9.698, 6.61, 9.756], [10.302, 1.902, 9.971], [3.808, 7.034, 6.565], [4.208, 4.138, 11.348], [5.643, 4.41, 12.164], [5.039, 7.69, 5.736], [7.656, 8.014, 13.117], [1.137, 5.823, 12.319], [7.556, 1.189, 10.582], [2.448, 0.066, 11.013], [8.076, 3.734, 14.186], [6.71, 7.757, 7.841], [0.316, 5.029, 7.746], [7.841, 0.171, 9.403], [5.816, 5.448, 13.446], [4.504, 6.445, 7.939], [2.979, 3.756, 7.642], [8.541, 0.704, 17.239], [2.093, 6.198, 15.35], [7.261, 5.624, 16.98], [4.164, 3.02, 8.466], [9.391, 8.069, 10.482], [0.237, 8.96, 10.718], [4.05, 3.232, 5.318], [1.806, 6.014, 9.709], [5.555, 2.891, 5.902], [3.664, 5.673, 15.587], [9.461, 0.794, 8.749], [3.743, 1.508, 8.874], [9.966, 0.881, 7.219], [7.129, 9.481, 12.85], [0.534, 10.145, 6.906], [2.902, 4.169, 6.05], [2.411, 9.718, 8.646], [6.411, 6.082, 9.935], [6.595, 4.036, 5.39], [9.274, 4.611, 14.824], [0.008, 2.388, 6.942], [1.253, 1.646, 9.287], [8.321, 9.155, 9.804], [3.645, 5.644, 11.391], [2.504, 7.946, 11.45], [0.559, 6.25, 8.757], [9.084, 4.483, 5.989], [1.602, 9.281, 11.58], [1.488, 8.949, 7.56], [4.734, 3.756, 9.818], [8.576, 0.774, 6.409], [6.12, 1.372, 5.727], [6.996, 5.216, 7.69], [7.029, 0.372, 6.663], [2.221, 6.357, 11.259], [2.605, 8.134, 6.674], [6.599, 0.377, 8.288], [6.583, 7.89, 6.217], [1.511, 7.426, 16.921], [0.394, 8.04, 19.956], [6.587, 5.509, 24.674], [1.668, 0.261, 22.868], [1.027, 4.733, 19.684], [2.779, 9.008, 23.15], [2.791, 3.689, 18.873], [9.444, 3.759, 22.67], [9.74, 5.465, 18.835], [9.04, 4.856, 17.123], [5.584, 4.982, 19.452], [3.882, 3.685, 20.498], [4.144, 2.011, 24.638], [2.609, 7.509, 19.989], [0.192, 0.258, 24.255], [4.198, 0.262, 22.674], [9.393, 2.011, 24.63], [2.782, 2.011, 23.159], [8.029, 5.508, 23.146], [9.392, 5.514, 24.626], [6.588, 9.004, 24.675], [10.121, 6.547, 16.49], [1.336, 2.009, 24.682], [5.443, 0.255, 24.259], [4.195, 3.758, 22.675], [7.863, 3.431, 18.498], [5.499, 2.519, 20.122], [6.914, 3.756, 22.867], [6.042, 6.607, 18.309], [5.442, 7.256, 24.253], [2.431, 8.7, 18.258], [5.442, 3.757, 24.26], [8.03, 2.008, 23.152], [4.256, 6.528, 16.846], [0.21, 5.647, 21.14], [1.665, 3.759, 22.869], [7.866, 5.474, 21.056], [10.338, 0.287, 19.508], [9.442, 7.258, 22.663], [6.915, 0.257, 22.865], [2.859, 5.537, 20.875], [8.693, 8.95, 21.063], [0.119, 9.702, 21.042], [0.19, 3.759, 24.258], [4.264, 8.917, 17.281], [2.779, 5.51, 23.152], [1.334, 5.511, 24.676], [9.446, 0.262, 22.668], [10.027, 0.804, 14.918], [4.193, 7.256, 22.668], [6.587, 2.005, 24.679], [9.149, 1.868, 19.058], [8.872, 7.661, 11.993], [0.164, 2.938, 19.467], [7.075, 3.8, 20.325], [6.187, 8.381, 17.04], [4.592, 0.247, 17.843], [3.635, 4.076, 15.738], [2.34, 9.186, 21.052], [0.19, 7.258, 24.25], [7.754, 7.429, 18.981], [1.661, 7.259, 22.858], [4.145, 9.007, 24.625], [8.029, 9.008, 23.144], [1.434, 10.087, 15.06], [2.282, 1.197, 15.604], [6.913, 7.258, 22.857], [1.336, 9.006, 24.675], [9.253, 6.892, 20.471], [9.394, 9.009, 24.62], [4.143, 5.511, 24.63], [6.657, 4.476, 14.463], [5.434, 2.775, 17.003], [2.113, 1.227, 18.404], [7.51, 4.132, 10.345], [3.306, 3.033, 11.982], [8.481, 8.519, 16.948], [2.88, 8.82, 15.745], [4.58, 7.862, 19.223], [1.79, 3.155, 13.961], [10.402, 6.629, 14.049], [6.69, 6.71, 12.971], [5.654, 10.291, 20.43], [0.318, 9.016, 16.334], [8.09, 2.01, 20.769], [1.776, 6.254, 18.514], [8.291, 3.312, 12.657], [7.947, 2.299, 15.069], [8.497, 0.832, 12.75], [4.492, 5.963, 14.182]]}, "structure_after_r2SCAN": {"cell_angstrom": [10.5, 10.5, 30.0], "elements": "O O Si O O O O Si Si O O Si O O O Si O O Si Si Si O O Si O O O Si O O Si Si O O O O O Si Si O O O Si Si O O Si O O Si O O O O O O O O O Si O Si Si O O O O Si Si O O Si Hf O O O Hf Hf O O O Hf O Hf O Hf Hf O O Hf Hf O O O O Hf O O O O Hf Hf O Hf Hf O O O O O O O O O Hf Hf Hf Hf O O O O O Hf O O Hf O O O O Hf O O O Hf Hf O O O Hf O O O Ra Ra La O La O O Ra La O Ra O O O O O La O", "tags": "100010111010110001101101111100110011101101010001000101011110010100001000112212121111212222222122211212122112112211121222122111111112122211221221111111111111111111", "positions_angstrom": [[10.06, 2.91, 16.639], [0.514, 7.755, 8.116], [7.578, 5.099, 6.155], [5.448, 2.96, 7.509], [10.257, 1.261, 11.42], [6.96, 9.418, 5.937], [8.519, 8.01, 14.446], [9.299, 1.687, 15.9], [2.508, 0.63, 9.479], [1.35, 4.02, 5.57], [3.147, 2.044, 20.903], [0.034, 3.964, 6.555], [9.573, 3.276, 9.704], [1.171, 9.377, 13.072], [3.249, 5.728, 5.8], [6.077, 6.374, 8.408], [7.47, 6.648, 5.581], [9.696, 6.613, 9.728], [10.303, 1.899, 9.976], [3.808, 7.034, 6.565], [4.198, 4.149, 11.331], [5.634, 4.422, 12.135], [5.039, 7.69, 5.736], [7.694, 8.057, 13.047], [1.165, 5.853, 12.258], [7.563, 1.214, 10.556], [2.457, 0.067, 11.007], [8.118, 3.827, 14.115], [6.71, 7.757, 7.841], [0.316, 5.029, 7.746], [7.843, 0.177, 9.402], [5.856, 5.504, 13.374], [4.504, 6.445, 7.939], [2.979, 3.756, 7.642], [8.702, 0.763, 17.103], [2.169, 6.242, 15.26], [7.348, 5.474, 16.874], [4.164, 3.02, 8.466], [9.412, 8.093, 10.427], [0.265, 8.979, 10.608], [4.05, 3.232, 5.318], [1.824, 5.994, 9.662], [5.555, 2.891, 5.902], [3.752, 5.734, 15.456], [9.461, 0.794, 8.749], [3.743, 1.508, 8.874], [9.966, 0.881, 7.219], [7.129, 9.508, 12.76], [0.534, 10.145, 6.906], [2.902, 4.169, 6.05], [2.411, 9.718, 8.646], [6.417, 6.078, 9.924], [6.595, 4.036, 5.39], [9.351, 4.706, 14.676], [0.008, 2.388, 6.942], [1.246, 1.638, 9.273], [8.327, 9.152, 9.737], [3.685, 5.672, 11.309], [2.535, 7.956, 11.324], [0.559, 6.25, 8.757], [9.084, 4.483, 5.989], [1.61, 9.262, 11.518], [1.488, 8.949, 7.56], [4.738, 3.752, 9.802], [8.576, 0.774, 6.409], [6.12, 1.372, 5.727], [6.996, 5.216, 7.69], [7.029, 0.372, 6.663], [2.257, 6.363, 11.205], [2.605, 8.134, 6.674], [6.599, 0.377, 8.288], [6.583, 7.89, 6.217], [1.64, 7.466, 16.851], [0.618, 8.008, 19.733], [6.859, 5.449, 24.519], [1.94, 0.201, 22.713], [1.296, 4.675, 19.507], [3.051, 8.948, 22.995], [3.091, 3.647, 18.707], [9.717, 3.7, 22.514], [10.006, 5.408, 18.685], [9.188, 4.867, 17.006], [5.821, 4.981, 19.368], [4.145, 3.654, 20.348], [4.417, 1.951, 24.483], [2.859, 7.462, 19.84], [0.464, 0.198, 24.1], [4.47, 0.202, 22.519], [9.665, 1.951, 24.474], [3.054, 1.951, 23.004], [8.301, 5.448, 22.991], [9.664, 5.454, 24.47], [6.86, 8.944, 24.519], [10.21, 6.619, 16.408], [1.608, 1.949, 24.527], [5.715, 0.195, 24.104], [4.467, 3.698, 22.52], [8.118, 3.431, 18.406], [5.746, 2.49, 19.926], [7.186, 3.696, 22.712], [6.252, 6.588, 18.188], [5.714, 7.196, 24.097], [2.644, 8.693, 18.134], [5.715, 3.697, 24.105], [8.303, 1.948, 22.997], [4.372, 6.557, 16.713], [0.51, 5.619, 20.964], [1.937, 3.699, 22.714], [8.139, 5.431, 20.905], [10.494, 0.22, 19.342], [9.714, 7.198, 22.508], [7.187, 0.197, 22.71], [3.119, 5.489, 20.724], [8.931, 8.868, 20.899], [0.334, 9.637, 20.864], [0.462, 3.699, 24.102], [4.455, 8.886, 17.117], [3.051, 5.451, 22.997], [1.606, 5.451, 24.521], [9.718, 0.203, 22.512], [10.103, 0.857, 14.759], [4.465, 7.196, 22.513], [6.86, 1.945, 24.523], [9.384, 1.857, 18.942], [8.921, 7.718, 11.938], [0.432, 2.878, 19.304], [7.304, 3.759, 20.205], [6.374, 8.311, 16.879], [4.828, 0.193, 17.663], [3.756, 4.146, 15.549], [2.564, 9.131, 20.895], [0.462, 7.198, 24.094], [8.006, 7.357, 18.787], [1.934, 7.199, 22.702], [4.417, 8.947, 24.469], [8.301, 8.948, 22.989], [1.566, 10.109, 14.96], [2.359, 1.216, 15.512], [7.185, 7.198, 22.702], [1.609, 8.946, 24.519], [9.521, 6.819, 20.301], [9.666, 8.949, 24.465], [4.415, 5.451, 24.475], [6.696, 4.551, 14.4], [5.522, 2.889, 16.969], [2.378, 1.125, 18.415], [7.505, 4.111, 10.381], [3.254, 3.081, 11.95], [8.629, 8.622, 16.859], [3.005, 8.85, 15.616], [4.793, 7.849, 19.083], [1.75, 3.28, 14.038], [10.513, 6.79, 13.996], [6.776, 6.725, 12.868], [5.85, 10.327, 20.289], [0.455, 9.066, 16.234], [8.338, 1.978, 20.647], [2.016, 6.222, 18.362], [8.261, 3.37, 12.58], [8.039, 2.391, 15.0], [8.472, 0.863, 12.766], [4.546, 6.107, 14.054]]}, "run_times": ["melt and quench of 2 cells with the learned potential PET-MAD, 64 runs (162 atoms): 2,928 to 5,736 s each on 4 vCPUs (AMD EPYC, Intel Xeon).", "r²SCAN relaxation, 128 runs (162 atoms): 255 to 2,929 s each on 16 vCPUs (AMD EPYC, Intel Xeon).", "HSE06 single point, 4 runs (162 atoms): 498 to 577 s each on 16 vCPUs (AMD EPYC)."]}